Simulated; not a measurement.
{"formula": "CuAlS2", "space_group": "P-4m2", "property": "phonon spectrum", "method": {"name": "harmonic phonons by finite displacements in r²SCAN", "program": "The DFT code for the forces and phonopy 4.13 for the interpolation, with our own scripts for the force constants and sums", "known_error": "In our tests of r²SCAN on insulators without moments, the highest optical frequency at Γ, without any longitudinal shift, was typically 1.3% from the measured one (91 crystals) and the entropy at 298 K 1.2% (62), with nine in ten within about 6 and 4%, but one soft polar mode was 30% too low."}, "notes": ["The force constants are from frozen waves at 10 distinct wavevectors, on a superlattice that is at least 14 Å across.", "The LO–TO splitting is from Born charges and ε∞ found by perturbation theory with r²SCAN.", "The optical frequencies at Γ are without the shift of the longitudinal modes.", "The sums over the modes are given whether or not the crystal survives to each temperature, and leave out anharmonicity and thermal expansion.", "An instability between the calculated wavevectors could be missed, as could a weak one to a uniform strain.", "The Debye temperature is that of a Debye spectrum with the same mean frequency, and can lie far from the usual one, which rests on the sound waves.", "The dispersion's lines are in the reciprocal axes of the conventional cell, and run from Γ up to the wave that doubles the primitive cell. A point with * is interpolated, which is least sure for the lowest branches, and can make a real mode imaginary. At ζ = 0 the longitudinal modes have their shift for that direction.", "The remaining notes are on the crystal's structure and ground state.", "r²SCAN puts Cu's and Ag's filled d levels too high, so such a compound's gap is typically 0.6 to 1.1 eV too narrow, and can close."], "structure": {"cell": {"a": 3.709, "c": 5.326}, "sites": [["Cu", "1a", 0, 0, 0], ["Al", "1c", 0.5, 0.5, 0.5], ["S", "2g", 0, 0.5, 0.2529]], "relaxed_in": "r²SCAN", "starting_structure": "a calculated one from the Open Quantum Materials Database"}, "values": {"has_imaginary_modes": false, "highest_frequency_cm-1": 506, "optical_frequencies_at_gamma_cm-1": [104, 104, 178, 262, 262, 342, 420, 420, 457], "highest_longitudinal_frequency_at_gamma_cm-1": 503, "frequencies_at_zone_boundary_cm-1": {"R": [63, 80, 85, 101, 181, 228, 257, 322, 360, 419, 435, 439], "X": [70, 102, 111, 112, 198, 236, 260, 315, 331, 417, 429, 456], "Z": [71, 71, 111, 111, 125, 182, 261, 261, 314, 418, 418, 506], "M": [74, 102, 102, 156, 246, 246, 293, 322, 365, 415, 426, 426], "A": [90, 112, 112, 174, 250, 250, 290, 323, 348, 419, 419, 428]}, "dispersion_cm-1": {"(ζ, 0, 0)": {"ζ = 0": [0, 0, 0, 104, 105, 178, 262, 272, 342, 420, 457, 475], "ζ = 1/8*": [23, 42, 66, 103, 130, 180, 262, 280, 339, 420, 452, 472], "ζ = 1/4*": [48, 77, 94, 103, 178, 193, 261, 297, 333, 420, 441, 465], "ζ = 3/8*": [65, 97, 106, 108, 193, 225, 260, 311, 330, 418, 432, 458], "ζ = 1/2": [70, 102, 111, 112, 198, 236, 260, 315, 331, 417, 429, 456]}, "(ζ, ζ, 0)": {"ζ = 0": [0, 0, 0, 104, 105, 178, 262, 272, 342, 420, 457, 475], "ζ = 1/8*": [51, 52, 80, 126, 134, 183, 270, 280, 336, 419, 445, 473], "ζ = 1/4": [72, 87, 103, 161, 203, 204, 283, 299, 327, 419, 423, 465], "ζ = 3/8*": [76, 100, 105, 162, 236, 240, 291, 315, 341, 413, 423, 446], "ζ = 1/2": [74, 102, 102, 156, 246, 246, 293, 322, 365, 415, 426, 426]}, "(0, 0, ζ)": {"ζ = 0": [0, 0, 0, 104, 104, 180, 262, 262, 342, 420, 420, 503], "ζ = 1/8*": [27, 27, 46, 105, 105, 180, 262, 262, 338, 420, 420, 503], "ζ = 1/4*": [50, 50, 86, 107, 107, 181, 262, 262, 329, 419, 419, 505], "ζ = 3/8*": [66, 66, 110, 110, 114, 182, 262, 262, 318, 418, 418, 506], "ζ = 1/2": [71, 71, 111, 111, 125, 182, 261, 261, 314, 418, 418, 506]}}, "density_of_states": {"bin_width_cm-1": 40, "percent_of_modes": [0, 10, 17, 5, 9, 8, 8, 10, 8, 0, 18, 6, 1]}, "mean_frequency_cm-1": 252, "mean_frequency_by_element_cm-1": {"Cu": 118, "Al": 322, "S": 283}, "debye_temperature_of_the_mean_frequency_K": 483, "widest_gap_cm-1": 49, "branch_groups": [{"branches": 6, "range_cm-1": [0, 250], "kinetic_energy_percent": {"Cu": 46, "S": 33, "Al": 20}}, {"branches": 3, "range_cm-1": [257, 365], "kinetic_energy_percent": {"S": 90}}, {"branches": 3, "range_cm-1": [414, 506], "kinetic_energy_percent": {"Al": 57, "S": 43}}], "zero_point_energy_meV_per_atom": 46.8, "vibrational_free_energy_meV_per_atom": {"50 K": 46, "100 K": 44, "200 K": 30, "298 K": 7, "600 K": -103, "1000 K": -308}, "vibrational_entropy_J_per_K_mol_atoms": {"50 K": 2.5, "100 K": 8.0, "200 K": 18.4, "298 K": 26.4, "600 K": 42.5, "1000 K": 55.0}, "isochoric_heat_capacity_J_per_K_mol_atoms": {"50 K": 5.1, "100 K": 11.2, "200 K": 18.6, "298 K": 21.6, "600 K": 24.0, "1000 K": 24.6}, "isochoric_specific_heat_at_298_K_J_per_g_K": 0.558, "mean_on_site_force_constant_N_per_m": {"Cu": 67, "Al": 195, "S": 174}, "rms_displacement_along_one_axis_at_298_K_Å": {"Cu": 0.12, "Al": 0.09, "S": 0.089}, "rms_displacement_along_one_axis_at_0_K_Å": {"Cu": 0.053, "Al": 0.051, "S": 0.049}, "rms_displacement_by_axis_at_298_K_Å": {"Cu": {"c": 0.119, "perpendicular to c": 0.12}, "Al": {"c": 0.092, "perpendicular to c": 0.089}, "S": {"c": 0.088, "perpendicular to c": 0.09}}}, "measured": ["Measured on AlCuS2 (I-42d): highest zone-centre phonon 446 cm⁻¹ (single crystal, 300 K, Raman scattering)."], "ground_state": {"method": "r²SCAN", "program": "dft", "energy_above_hull_meV_per_atom": 13, "magnetic_order": "none"}, "notes_on_the_results": {"notes": ["The zone's boundary is listed only where a wave doubles the cell. The softest mode there has 80% of its kinetic energy on Cu and 20% on S, and moves the atoms mostly perpendicular to c. Cu moves furthest.", "The remaining notes are on the crystal's structure and ground state.", "The crystal lies 13 meV per atom above another structure of this formula, a measured one (COD 9009930) in space group I-42d."]}, "run_times": {"this_property": ["r²SCAN single point, 23 runs: from 12 s (4 atoms, 512 k-points) to 85 s (8 atoms, 256 k-points) on 4 vCPUs (AMD EPYC), summing to 15 min.", "r²SCAN single point, 21 runs (16 atoms, 128 k-points): 13 to 20 s each on 16 vCPUs (AMD EPYC), summing to 5.8 min.", "r²SCAN DFPT permittivity and Born charges with their ground state (4 atoms, 192 k-points, further k-points of its own for the field's response): 20 s on 4 vCPUs (AMD EPYC).", "phonopy, phonon spectrum and thermal properties from given force constants (4 atoms): 1 s on 4 vCPUs (Intel Xeon).", "phonopy, phonon density of states from given force constants (4 atoms): 1 s on 4 vCPUs (Intel Xeon).", "phonopy, phonon dispersion from given force constants (4 atoms): 1 s on 4 vCPUs (Intel Xeon).", "Together these used 2.6 vCPU-hours."]}}